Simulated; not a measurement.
{"formula": "Na2YPuO4", "space_group": "P2/m", "property": "magnetic ground state among collinear orders", "method": {"name": "r²SCAN", "program": "dft", "known_error": "On compounds of Ce, Yb and the actinides in our tests, it told rightly whether a magnet has a net moment or is an antiferromagnet in 29 of 41, and gave moments to 30 of 43 that have no magnetic order."}, "notes": ["The moments are spins alone, and a site's is that within a sphere whose radius is about 0.4 of its atom's shortest bond.", "A label such as O2 counts that element's sites, in the structure's order.", "The values with spin–orbit coupling rest on a further run, with no atom moved and the spins started along c. All the others leave it out. A small change in an actinide's spin doesn't show that the coupling matters little.", "A partly filled 5f shell has several states in r²SCAN, and a calculation can end in one that is up to 0.1 eV per atom above the lowest, with another gap and another ranking of the magnetic orders.", "The moments on plutonium are the spins alone, without the orbital moment, which opposes the spin and is usually as large or larger. The real moments on plutonium, and their order, may be quite different, or they may vanish. With five 5f electrons plutonium's real moment is about 1 μB at most, and with six it is zero, so a larger spin here doesn't mean a larger real moment.", "The fillings of the 5f orbitals in these states weren't compared, so some of the difference between them may not be a coupling of the spins.", "r²SCAN puts the filled 5f levels of plutonium too high and the empty ones too low, so the real gap may be much wider than r²SCAN's, as it was by 1.5 to 2 eV in our tests of three dioxides.", "With spin–orbit coupling a gap in r²SCAN is usually too narrow, so it needn't be nearer the real one than the gap without."], "caution": "Some of these results are doubtful; see the notes after them.", "values": {"magnetic_order": "antiferromagnetic", "kind_of_order_is_decided_in_this_method": true, "net_moment_μB_per_formula_unit": 0.0, "site_moments_μB": {"Pu": [4.35, -4.35], "O2": [0.03, -0.03, 0.0]}, "with_spin_orbit": {"sizes_of_spin_moments_μB": {"Pu": 4.18}}, "without_it_on_the_same_k_points": {"sizes_of_spin_moments_μB": {"Pu": 4.35}}, "list_of_orders": [{"order": "the ground state's order (spins opposed in half of the Pu–Pu pairs at 3.48 Å, half at 5.86 Å and all at 6.00 Å)", "energy_meV_per_magnetic_atom": -17.7}, {"order": "spins opposed in half of the Pu–Pu pairs at 3.48 Å, none at 5.86 Å and none at 6.00 Å", "energy_meV_per_magnetic_atom": -16.2}, {"order": "spins opposed in half of the Pu–Pu pairs at 3.48 Å, half at 5.86 Å and half at 6.00 Å", "energy_meV_per_magnetic_atom": -14.8}, {"order": "spins opposed in half of the Pu–Pu pairs at 3.48 Å, all at 5.86 Å and half at 6.00 Å", "energy_meV_per_magnetic_atom": -14.5}, {"order": "spins opposed in all of the Pu–Pu pairs at 3.48 Å, all at 5.86 Å and all at 6.00 Å", "energy_meV_per_magnetic_atom": -5.1}, {"order": "parallel spins", "energy_meV_per_magnetic_atom": 0}]}, "structure": {"cell": {"a": 5.884, "b": 3.448, "c": 6.048, "beta": 110.29}, "sites": [["Na", "1a", 0, 0, 0], ["Na", "1f", 0, 0.5, 0.5], ["Y", "1e", 0.5, 0.5, 0], ["Pu", "1g", 0.5, 0, 0.5], ["O", "2m", 0.2852, 0, 0.7679], ["O", "2n", 0.2829, 0.5, 0.2504]], "relaxed_in": "r²SCAN", "starting_structure": "a calculated one from the Alexandria database"}, "ground_state": {"method": "r²SCAN", "program": "dft", "energy_above_hull_meV_per_atom": 19}, "notes_on_the_results": {"notes": ["By their coarse meshes of k-points, the list's energies can be several meV off.", "Spins are opposed in half of the Pu–Pu pairs at 3.45 Å. The spins form (1 1 −2) layers 2.3 Å apart, two up and two down.", "This is the lowest state found from 12 collinear starts. The list's distances and energies, per Pu, are from rougher runs with fewer k-points, on the structure relaxed from parallel spins. With the two compared states relaxed and with the full k-points, this state lies 27 meV per Pu below parallel spins. The list leaves out further states, from −5.1 up.", "The ground state's band edges weren't searched for again with spin–orbit coupling, so its gap with that may be too wide."]}}